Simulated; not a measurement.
{"subject": "Diffusion of Ti along the coincidence interface of Cu(111) with N-terminated WC-type TaN(0001)", "series": ["Solutes and the host's own atoms diffusing along the coincidence interface of Cu(111) with N-terminated WC-type TaN(0001), in which the moving element changes", "Diffusion of Ti along interfaces of Cu (fcc), in which the liner or cap changes"], "method": "Plane-wave PAW r²SCAN, at a cutoff of 510 eV, with no spin–orbit coupling, zero-point energy, tunnelling or entropy. The periodic cell has 147 sites and one defect, 8.8 Å from its images. Its size is fixed, as are the atoms at its second interface, 14.0 Å away through the Cu and 9.9 Å on the other side. The perfect crystal's cell has 108 sites, and meshes that are about as dense. A learned potential proposed the defect's forms and the hops between them, some of several atoms at once, from 4.5 Å into the Cu, where heights are negative, to 1.0 Å beyond the interface. The guest wasn't tried on the sites of the TaN or inside that, where it may lie lower. An optimiser of ours then relaxed on r²SCAN's forces the forms that might be lowest, and the forms and saddles of the lowest routes, aiming at 0.03 eV/Å, on 6 k-points and with a Gaussian smearing of 0.25 eV. It passed by those of the host's hops that the potential, corrected by the case's DFT results, put about 0.3 eV or more under their route's top. For some lesser hop it found only a path that stays under the route's top, and no saddle. Hops in which atoms pass from site to site in a ring round the cell were left out. Each relaxed hop was traced from end to end, in steps that move no atom by more than about 1 Å, so a short one may have no points but its ends and its top. No frequencies were calculated. Each energy is a single point on 35 k-points, with a search for lower electronic states, extrapolated from a smearing of 0.15 eV. There the program solves a few k-points and interpolates to the rest, and the search's trials take a coarser mesh. The other methods are such single points on r²SCAN's deciding structures, on 35 k-points, scaled to their own volume of Cu: PBEsol (480 eV, lengths × 0.9964) and RPBE (480 eV, lengths × 1.0269). Lengths, charges and moments are r²SCAN's. A route is a chain of hops that carries Ti on without end, at least partly along the named direction, and its migration barrier is its highest point over that defect's lowest form. A guest and its vacancy or extra atom travel together, within about half the cell's width, so routes on which they part are left out. Each activation energy counts from the lowest state in its own cell, so where the interface binds the mover it can have a higher one than the crystal and still carry more. An activation energy adds the cost of forming that defect from the lowest state of Ti in the same cell, with the host's atoms taken from or given to the perfect crystal.", "known_errors": "In random cases without a gap, a second search, twice as hard and on another potential, changed the easiest direction's value by 0.03 eV on average (2% of the mean value), and by over 0.1 eV in 4 of 32, and the other direction's by 0.02 eV on average (1% of the mean value), and by over 0.1 eV in 3 of 32. In tests, mostly of metals' grain boundaries, a new search in a cell of about twice the area changed the easiest direction's value by 0.15 eV on average (8% of the mean value), and by over 0.1 eV in 7 of 12, and the other direction's by 0.13 eV on average (6% of the mean value), and by over 0.1 eV in 3 of 11. One ordered boundary or interface at 0 K isn't a real one, which is more disordered and has many routes.", "lab_check": "This sort missed its lab check, of activation energies along wires' interfaces. Differences between liners or caps were off by 0.39 eV, or 128% of their measured size. Real liners and caps are often amorphous, and ours are crystals.", "clean_interface": {"method": "r²SCAN", "surface_cells_of_wire_and_partner": [4, 3], "angle_between_their_shortest_lattice_vectors_deg": 30.0, "wire_strain_percent": 0, "partner_principal_strains_percent": [-0.6, -0.6], "wire_thickness_A": 14.0, "partner_thickness_A": 9.9, "wire_atoms_in_a_full_layer": 12, "wire_atoms_added_at_the_interface": 0, "wires_outer_layers": [{"atoms": 12, "spacing_from_the_partners_first_layer_A": 1.65}], "pairs_across_the_interface": {"Cu-N": {"shortest_A": 1.88, "within_2.44_A": {"pairs_per_nm2": 31.6, "mean_A": 2.1}}, "Cu-Ta": {"shortest_A": 2.92, "within_3.62_A": {"pairs_per_nm2": 40.6, "mean_A": 3.34}}}, "work_of_parting_one_layer_within_the_wire_J_m2": 3.32, "found_by": "learned potentials' searches over translations and the number of the wire's atoms, with the lowest forms relaxed in r²SCAN. The orientation and termination were chosen, and the interface was kept sharp."}, "doubts": ["Some of these results are doubtful; see the notes after them."], "in_the_perfect_crystal": [{"defect": "Ti on a site", "searched": {"PET-MAD": {"starts": 5, "forms": 1}, "r²SCAN": {"forms": 1}}, "forms": [{"form": "A", "Ti": {"neighbours_A": {"Cu": [2.57, 2.57, 2.57, 2.57, 2.57, 2.57, 2.57, 2.57, 2.57, 2.57, 2.57, 2.58]}, "next_atom_beyond_those_A": 3.57, "Voronoi_volume_A3": 12.0, "from_the_nearest_Cu_site_A": 0.0, "Bader_charge_e": 1.39, "moment_muB": -0.0}, "over_the_lowest_form_eV": {"r²SCAN": 0.0}}], "lowest_form_over_the_lowest_state_of_Ti_here_eV": {"r²SCAN": 0.0, "PBEsol": 0.0, "RPBE": 0.0}}, {"defect": "Ti in place of Cu, with one Cu vacancy", "searched": {"PET-MAD": {"starts": 20, "forms": 7, "paths": 17}, "r²SCAN": {"forms": 7, "paths": 2, "further_tops_looked_at": 5}}, "forms": [{"form": "A", "Ti": {"neighbours_A": {"Cu": [2.57, 2.57, 2.57, 2.57, 2.57, 2.57, 2.57, 2.57, 2.58, 2.58, 2.58, 2.58]}, "next_atom_beyond_those_A": 3.56, "Voronoi_volume_A3": 12.1, "from_the_nearest_Cu_site_A": 0.0, "Bader_charge_e": 1.39, "moment_muB": 0.0}, "emptiest_Cu_site_before_it_was_emptied": {"neighbours_A": {"Cu": [2.53, 2.53, 2.53, 2.53, 2.53, 2.53, 2.53, 2.53, 2.53, 2.53, 2.53, 2.53]}, "next_atom_beyond_those_A": 3.58, "Voronoi_volume_A3": 11.4}, "nearest_atom_to_that_site_now_A": 2.48, "Ti_to_that_A": 6.69, "over_the_lowest_form_eV": {"r²SCAN": 0.0}}, {"form": "B", "Ti": {"neighbours_A": {"Cu": [2.53, 2.53, 2.53, 2.53, 2.56, 2.56, 2.63, 2.63, 2.63, 2.63, 2.67]}, "next_atom_beyond_those_A": 3.39, "Voronoi_volume_A3": 13.3, "from_the_nearest_Cu_site_A": 0.17, "Bader_charge_e": 1.39, "moment_muB": -0.0}, "emptiest_Cu_site_before_it_was_emptied": {"neighbours_A": {"Cu": [2.53, 2.53, 2.53, 2.53, 2.53, 2.53, 2.53, 2.53, 2.53, 2.53, 2.53, 2.53]}, "next_atom_beyond_those_A": 3.58, "Voronoi_volume_A3": 11.4}, "nearest_atom_to_that_site_now_A": 2.36, "Ti_to_that_A": 2.36, "over_the_lowest_form_eV": {"r²SCAN": 0.01}}, {"form": "C", "Ti": {"neighbours_A": {"Cu": [2.57, 2.57, 2.57, 2.57, 2.57, 2.57, 2.57, 2.57, 2.57, 2.57, 2.58, 2.58]}, "next_atom_beyond_those_A": 3.56, "Voronoi_volume_A3": 12.0, "from_the_nearest_Cu_site_A": 0.0, "Bader_charge_e": 1.39, "moment_muB": 0.0}, "emptiest_Cu_site_before_it_was_emptied": {"neighbours_A": {"Cu": [2.53, 2.53, 2.53, 2.53, 2.53, 2.53, 2.53, 2.53, 2.53, 2.53, 2.53, 2.53]}, "next_atom_beyond_those_A": 3.58, "Voronoi_volume_A3": 11.4}, "nearest_atom_to_that_site_now_A": 2.49, "Ti_to_that_A": 5.65, "over_the_lowest_form_eV": {"r²SCAN": 0.05}}, {"form": "D", "Ti": {"neighbours_A": {"Cu": [2.56, 2.56, 2.57, 2.57, 2.57, 2.57, 2.57, 2.57, 2.57, 2.57, 2.57, 2.57]}, "next_atom_beyond_those_A": 3.56, "Voronoi_volume_A3": 12.0, "from_the_nearest_Cu_site_A": 0.01, "Bader_charge_e": 1.39, "moment_muB": -0.0}, "emptiest_Cu_site_before_it_was_emptied": {"neighbours_A": {"Cu": [2.53, 2.53, 2.53, 2.53, 2.53, 2.53, 2.53, 2.53, 2.53, 2.53, 2.53, 2.53]}, "next_atom_beyond_those_A": 3.58, "Voronoi_volume_A3": 11.4}, "nearest_atom_to_that_site_now_A": 2.49, "Ti_to_that_A": 3.58, "over_the_lowest_form_eV": {"r²SCAN": 0.07}}], "lowest_form_over_the_lowest_state_of_Ti_here_eV": {"r²SCAN": 1.13, "PBEsol": 1.23, "RPBE": 0.98}, "main_hops": [{"hop": 1, "between_forms": ["B", "B"], "atoms_that_move_A": [["Ti", 2.19]], "Ti_at_the_top": {"neighbours_A": {"Cu": [2.41, 2.41, 2.41, 2.41, 2.75, 2.75, 2.75, 2.76]}, "next_atom_beyond_those_A": 3.28, "Voronoi_volume_A3": 14.9, "Bader_charge_e": 1.4, "moment_muB": 0.33}, "top_over_its_two_ends_eV": {"r²SCAN": [0.57, 0.57]}, "top_over_the_lowest_form_eV": {"r²SCAN": 0.57}}, {"hop": 2, "between_forms": ["D", "B"], "atoms_that_move_A": [["Cu", 2.42]], "Cu_at_the_top": {"neighbours_A": {"Cu": [2.33, 2.33, 2.35, 2.35, 2.67, 2.74, 2.76], "Ti": [2.69]}, "next_atom_beyond_those_A": 3.25, "Voronoi_volume_A3": 14.4, "Bader_charge_e": -0.02, "moment_muB": -0.0}, "top_over_its_two_ends_eV": {"r²SCAN": [0.67, 0.73]}, "top_over_the_lowest_form_eV": {"r²SCAN": 0.73}}], "lowest_route_in_any_direction": {"hops_in_a_repeat": 5, "repeat_A": 2.53, "highest_hop": 2, "migration_barrier_eV": {"r²SCAN": 0.73, "PBEsol": 0.74, "RPBE": 0.63}}}, {"defect": "Ti as an interstitial, or on a site beside an interstitial Cu atom", "not_calculated": "The learned potential put this defect's forms, and any routes that it found, over 1 eV above another's."}], "at_the_interface": [{"defect": "Ti on a site", "searched": {"PET-MAD": {"starts": 20, "forms": 4}, "r²SCAN": {"forms": 1}}, "forms": [{"form": "A", "Ti": {"height_A": -0.27, "neighbours_A": {"N": [1.93, 1.94, 2.03]}, "next_atom_beyond_those_A": 2.54, "Voronoi_volume_A3": 10.8, "from_the_nearest_Cu_site_A": 0.87, "Bader_charge_e": 1.71, "moment_muB": 0.0}, "over_the_lowest_form_eV": {"r²SCAN": 0.0}}], "lowest_form_over_the_lowest_state_of_Ti_here_eV": {"r²SCAN": 0.0, "PBEsol": 0.0, "RPBE": 0.05}}, {"defect": "Ti in place of Cu, with one Cu vacancy", "searched": {"PET-MAD": {"starts": 96, "forms": 61, "paths": 119}, "r²SCAN": {"forms": 12, "paths": 6, "further_tops_looked_at": 1}}, "forms": [{"form": "A", "Ti": {"height_A": -0.28, "neighbours_A": {"N": [1.91, 1.92, 2.02]}, "next_atom_beyond_those_A": 2.49, "Voronoi_volume_A3": 11.8, "from_the_nearest_Cu_site_A": 0.86, "Bader_charge_e": 1.75, "moment_muB": -0.0}, "emptiest_Cu_site_before_it_was_emptied": {"height_A": -0.77, "neighbours_A": {"N": [2.13, 2.14]}, "next_atom_beyond_those_A": 2.48, "Voronoi_volume_A3": 10.9}, "nearest_atom_to_that_site_now_A": 2.16, "Ti_to_that_A": 2.28, "over_the_lowest_form_eV": {"r²SCAN": 0.0}}, {"form": "B", "Ti": {"height_A": -0.26, "neighbours_A": {"N": [1.93, 1.94, 2.0]}, "next_atom_beyond_those_A": 2.53, "Voronoi_volume_A3": 11.1, "from_the_nearest_Cu_site_A": 0.9, "Bader_charge_e": 1.73, "moment_muB": -0.0}, "emptiest_Cu_site_before_it_was_emptied": {"height_A": -0.77, "neighbours_A": {"N": [2.13, 2.14]}, "next_atom_beyond_those_A": 2.48, "Voronoi_volume_A3": 10.9}, "nearest_atom_to_that_site_now_A": 2.0, "Ti_to_that_A": 4.74, "over_the_lowest_form_eV": {"r²SCAN": 0.02}}, {"form": "C", "Ti": {"height_A": -0.28, "neighbours_A": {"N": [1.91, 1.93, 2.03]}, "next_atom_beyond_those_A": 2.48, "Voronoi_volume_A3": 11.9, "from_the_nearest_Cu_site_A": 0.85, "Bader_charge_e": 1.75, "moment_muB": -0.0}, "emptiest_Cu_site_before_it_was_emptied": {"height_A": -0.77, "neighbours_A": {"N": [2.13, 2.14]}, "next_atom_beyond_those_A": 2.48, "Voronoi_volume_A3": 10.9}, "nearest_atom_to_that_site_now_A": 2.17, "Ti_to_that_A": 2.26, "over_the_lowest_form_eV": {"r²SCAN": 0.03}}, {"form": "D", "Ti": {"height_A": -0.28, "neighbours_A": {"N": [1.9, 1.94, 2.05]}, "next_atom_beyond_those_A": 2.58, "Voronoi_volume_A3": 11.1, "from_the_nearest_Cu_site_A": 0.84, "Bader_charge_e": 1.73, "moment_muB": -0.0}, "emptiest_Cu_site_before_it_was_emptied": {"height_A": -0.77, "neighbours_A": {"N": [2.13, 2.14]}, "next_atom_beyond_those_A": 2.48, "Voronoi_volume_A3": 10.9}, "nearest_atom_to_that_site_now_A": 2.01, "Ti_to_that_A": 2.94, "over_the_lowest_form_eV": {"r²SCAN": 0.41}}], "lowest_form_over_the_lowest_state_of_Ti_here_eV": {"RPBE": 0.0}, "main_hops": [{"hop": 1, "between_forms": ["C", "one that isn't listed"], "atoms_that_move_A": [["Ti", 2.68], ["Cu", 0.98], ["Cu", 0.89], ["Cu", 0.88], ["Cu", 0.84]], "Ti_at_the_top": {"height_A": -0.52, "neighbours_A": {"N": [1.87, 2.02]}, "next_atom_beyond_those_A": 2.36, "Voronoi_volume_A3": 13.0, "Bader_charge_e": 1.73, "moment_muB": -0.0}, "top_over_the_lowest_form_eV": {"r²SCAN": 1.79}}, {"hop": 2, "between_forms": ["A", "D"], "atoms_that_move_A": [["Ti", 2.73], ["Cu", 1.02], ["Cu", 0.98], ["Cu", 0.86], ["Cu", 0.82], ["Cu", 0.82], ["Cu", 0.81], ["Cu", 0.8]], "Ti_at_the_top": {"height_A": -0.51, "neighbours_A": {"N": [1.87, 2.01]}, "next_atom_beyond_those_A": 2.39, "Voronoi_volume_A3": 13.2, "Bader_charge_e": 1.73, "moment_muB": -0.0}, "top_over_its_two_ends_eV": {"r²SCAN": [1.89, 1.47]}, "top_over_the_lowest_form_eV": {"r²SCAN": 1.89}}], "lowest_route_along_[-101]": {"hops_in_a_repeat": 8, "repeat_A": {"[-101]": 2.53, "[1-21]": 4.38}, "highest_hop": 2, "migration_barrier_eV": {"r²SCAN": 1.89, "PBEsol": 1.82, "RPBE": 2.0}}, "lowest_route_along_[1-21]": {"hops_in_a_repeat": 8, "repeat_A": {"[-101]": 2.53, "[1-21]": 4.38}, "highest_hop": 2, "migration_barrier_eV": {"r²SCAN": 1.89, "PBEsol": 1.82, "RPBE": 2.0}}}, {"defect": "Ti as an interstitial, or on a site beside an interstitial Cu atom", "searched": {"PET-MAD": {"starts": 149, "forms": 56, "paths": 261}, "r²SCAN": {"forms": 9, "paths": 2, "further_tops_looked_at": 16}}, "forms": [{"form": "A", "Ti": {"height_A": -0.25, "neighbours_A": {"N": [1.93, 1.93, 2.01]}, "next_atom_beyond_those_A": 2.53, "Voronoi_volume_A3": 10.8, "from_the_nearest_Cu_site_A": 0.9, "Bader_charge_e": 1.72, "moment_muB": -0.0}, "Cu_atom_farthest_off_a_site": {"height_A": -2.05, "neighbours_A": {"Cu": [2.15, 2.17, 2.2, 2.25, 2.4, 2.42, 2.44]}, "next_atom_beyond_those_A": 2.69, "Voronoi_volume_A3": 10.5, "from_the_nearest_Cu_site_A": 1.29}, "Ti_to_that_A": 5.11, "host_atoms_well_off_their_sites": 3, "over_the_lowest_form_eV": {"r²SCAN": 0.0}}, {"form": "B", "Ti": {"height_A": -0.25, "neighbours_A": {"N": [1.93, 1.94, 2.02]}, "next_atom_beyond_those_A": 2.58, "Voronoi_volume_A3": 10.8, "from_the_nearest_Cu_site_A": 0.89, "Bader_charge_e": 1.72, "moment_muB": -0.0}, "Cu_atom_farthest_off_a_site": {"height_A": -2.02, "neighbours_A": {"Cu": [2.15, 2.15, 2.19, 2.29, 2.41, 2.42, 2.57, 2.6]}, "next_atom_beyond_those_A": 2.78, "Voronoi_volume_A3": 10.5, "from_the_nearest_Cu_site_A": 1.35}, "Ti_to_that_A": 4.99, "host_atoms_well_off_their_sites": 3, "over_the_lowest_form_eV": {"r²SCAN": 0.02}}, {"form": "C", "Ti": {"height_A": -0.12, "neighbours_A": {"N": [1.9, 1.92, 1.98]}, "next_atom_beyond_those_A": 2.36, "Voronoi_volume_A3": 10.1, "from_the_nearest_Cu_site_A": 0.99, "Bader_charge_e": 1.68, "moment_muB": -0.0}, "Cu_atom_farthest_off_a_site": {"height_A": -2.06, "neighbours_A": {"Cu": [2.13, 2.22, 2.26, 2.3, 2.45, 2.48, 2.5], "Ti": [2.36]}, "next_atom_beyond_those_A": 2.89, "Voronoi_volume_A3": 10.5, "from_the_nearest_Cu_site_A": 1.42}, "Ti_to_that_A": 2.36, "host_atoms_well_off_their_sites": 1, "over_the_lowest_form_eV": {"r²SCAN": 0.05}}], "main_hops": [{"hop": 1, "between_forms": ["C", "C"], "atoms_that_move_A": [["Ti", 2.75], ["Cu", 1.85], ["Cu", 1.18], ["Cu", 0.91], ["Cu", 0.83]], "Ti_at_the_top": {"height_A": -0.34, "neighbours_A": {"N": [1.86, 1.93]}, "next_atom_beyond_those_A": 2.27, "Voronoi_volume_A3": 10.1, "Bader_charge_e": 1.64, "moment_muB": -0.0}, "top_over_its_two_ends_eV": {"r²SCAN": [1.95, 1.95]}, "top_over_the_lowest_form_eV": {"r²SCAN": 1.99}}], "lowest_route_along_[-101]": {"hops_in_a_repeat": 4, "repeat_A": {"[-101]": 2.53, "[1-21]": 4.38}, "highest_hop": 1, "migration_barrier_eV": {"r²SCAN": 1.99, "PBEsol": 2.02, "RPBE": 1.91}}, "lowest_route_along_[1-21]": {"hops_in_a_repeat": 4, "repeat_A": {"[-101]": 2.53, "[1-21]": 4.38}, "highest_hop": 1, "migration_barrier_eV": {"r²SCAN": 1.99, "PBEsol": 2.02, "RPBE": 1.91}}}], "result": {"in the perfect crystal": {"carried_in_r²SCAN_by": "Ti in place of Cu, with one Cu vacancy", "activation_energy_eV": {"r²SCAN": 1.87, "PBEsol": 1.98, "RPBE": 1.62}}, "along [-101]": {"carried_in_r²SCAN_by": "Ti in place of Cu, with one Cu vacancy", "activation_energy_eV": {"r²SCAN": 2.0, "PBEsol": 2.06, "RPBE": 2.0}}, "along [1-21]": {"carried_in_r²SCAN_by": "Ti in place of Cu, with one Cu vacancy", "activation_energy_eV": {"r²SCAN": 2.0, "PBEsol": 2.06, "RPBE": 2.0}}, "segregation_energy_eV_negative_if_bound": {"r²SCAN": -3.12, "PBEsol": -3.01, "RPBE": -3.11}, "easiest_top_over_the_lowest_state_in_the_perfect_crystal_eV": {"r²SCAN": -1.13, "PBEsol": -0.95, "RPBE": -1.1}, "easiest_direction_less_the_perfect_crystal_eV": {"r²SCAN": 0.13, "PBEsol": 0.08, "RPBE": 0.39}, "agreement": "The methods agree on the sign. In r²SCAN, PBEsol and RPBE the activation energy is higher along the interface. They span 0.31 eV, or 79% of the largest.", "with_the_segregation_energy_counted": {"about": "That difference plus the segregation energy is the change in the activation energy of the flux of Ti, while it's dilute and in equilibrium with the perfect crystal. A strongly bound one soon fills its sites, and then gains less.", "easiest_direction_less_the_perfect_crystal_eV": {"r²SCAN": -3.0, "PBEsol": -2.92, "RPBE": -2.72}, "agreement": "The methods agree on the sign. In r²SCAN, PBEsol and RPBE that flux has a lower activation energy along the interface. They span 0.28 eV, or 9% of the largest."}, "log10_rates": {"about": "The common logarithm of (kT/h) exp(−E/kT), per second, with that activation energy as E. The prefactor is assumed, and entropies and correlation are left out, so it may be off by a few powers of ten.", "at_100_C": {"easiest direction": {"r²SCAN": -14.1, "PBEsol": -14.9, "RPBE": -14.1, "spread": 0.8}, "perfect crystal": {"r²SCAN": -12.4, "PBEsol": -13.9, "RPBE": -9.0, "spread": 4.9}}, "at_400_C": {"easiest direction": {"r²SCAN": -1.8, "PBEsol": -2.3, "RPBE": -1.8, "spread": 0.5}, "perfect crystal": {"r²SCAN": -0.9, "PBEsol": -1.7, "RPBE": 1.0, "spread": 2.7}}}}, "structures": {"of": "Ti in place of Cu, with one Cu vacancy, at the interface, relaxed in r²SCAN", "cell_A": [[7.5849, 4.3791, 0.0], [-7.5849, 4.3791, 0.0], [0.0, 0.0, 23.9352]], "interface_at_z_A": 11.97, "symbols": "Ta Ta Ta N N N Ta Ta Ta N N N Ta Ta Ta N N N Cu Cu Cu Cu Cu Cu Cu Cu Cu Cu Cu Cu N N N Ta Ta Ta N N N Ta Ta Ta N N N N N N Ta Ta Ta N N N Ta Ta Ta N N N N N N Ta Ta Ta N N N Ta Ta Ta N N N Cu Cu Cu Cu Cu Cu Cu Cu Cu Cu Cu Cu Cu Cu Cu Cu Cu Cu Cu Cu Cu Cu Cu Cu Cu Cu Cu Cu Cu Cu Cu Cu Cu Cu Cu Cu Cu Cu Cu Cu Cu Cu Cu Cu Cu Cu Cu Cu Cu Cu Cu Cu Cu Cu Cu Cu Cu Cu Cu Cu Cu Cu Cu Cu Cu Cu Cu Cu Cu Cu Ti", "lowest_form_A": [[-1.68, 2.92, 19.83], [3.37, 0.01, 19.83], [0.84, 1.46, 19.83], [1.68, 2.92, 20.98], [1.68, 0.0, 21.09], [-0.84, 1.46, 21.1], [-4.21, 7.3, 19.83], [0.84, 4.39, 19.83], [-1.69, 5.84, 19.83], [-0.84, 7.3, 20.98], [-0.84, 4.38, 21.09], [-3.37, 5.84, 21.1], [0.85, 7.3, 19.83], [5.9, 4.39, 19.83], [3.37, 5.84, 19.83], [4.21, 7.3, 20.98], [4.21, 4.38, 21.09], [1.68, 5.84, 21.1], [1.68, 2.92, 22.86], [2.97, 0.68, 22.65], [0.45, 0.78, 22.65], [-0.9, 2.92, 22.65], [-0.84, 7.3, 22.86], [0.45, 5.06, 22.65], [-2.08, 5.16, 22.65], [-3.43, 7.3, 22.65], [4.21, 7.3, 22.86], [5.5, 5.06, 22.65], [2.98, 5.16, 22.65], [1.63, 7.3, 22.65], [1.74, 2.79, 12.72], [1.72, -0.03, 12.75], [-0.85, 1.45, 12.79], [-1.67, 2.9, 14.0], [3.38, -0.06, 14.08], [0.82, 1.43, 14.01], [1.69, 2.89, 15.49], [1.68, -0.02, 15.52], [-0.84, 1.44, 15.5], [3.37, 2.91, 16.92], [3.37, -0.02, 16.94], [0.84, 1.45, 16.92], [1.68, 2.91, 18.34], [1.68, -0.01, 18.35], [-0.84, 1.45, 18.34], [-0.84, 7.26, 12.84], [-0.85, 4.37, 12.76], [-3.38, 5.77, 12.76], [-4.2, 7.28, 14.03], [0.85, 4.34, 14.0], [-1.68, 5.81, 14.04], [-0.84, 7.28, 15.51], [-0.83, 4.36, 15.5], [-3.37, 5.82, 15.52], [0.84, 7.28, 16.92], [0.84, 4.36, 16.92], [-1.68, 5.83, 16.93], [-0.84, 7.29, 18.34], [-0.84, 4.37, 18.34], [-3.37, 5.83, 18.35], [4.2, 7.28, 12.87], [4.19, 4.37, 12.77], [1.7, 5.82, 12.77], [0.85, 7.27, 14.03], [5.9, 4.35, 13.98], [3.36, 5.81, 14.02], [4.22, 7.27, 15.52], [4.22, 4.36, 15.5], [1.68, 5.81, 15.5], [5.9, 7.28, 16.92], [5.9, 4.36, 16.92], [3.37, 5.82, 16.93], [4.22, 7.29, 18.34], [4.22, 4.37, 18.34], [1.68, 5.83, 18.34], [2.95, 2.23, 0.84], [4.22, 0.08, 0.83], [1.68, 0.06, 0.77], [0.39, 2.26, 0.84], [-0.85, 1.58, 2.9], [-2.12, 3.77, 2.88], [0.4, 3.78, 2.87], [1.67, 1.58, 2.88], [0.42, 0.91, 4.94], [-0.86, 3.1, 4.94], [1.67, 3.11, 4.93], [2.93, 0.91, 4.95], [1.68, 0.24, 7.02], [0.4, 2.43, 6.99], [2.94, 2.43, 7.0], [4.18, 0.25, 7.02], [0.35, 3.97, 8.99], [1.66, 1.76, 9.07], [-0.83, 1.78, 9.09], [-2.15, 3.96, 9.06], [1.6, 3.42, 10.9], [-0.89, 3.27, 11.13], [0.42, 6.61, 0.84], [1.69, 4.46, 0.83], [-0.85, 4.44, 0.77], [-2.14, 6.64, 0.84], [-3.39, 5.96, 2.9], [-4.64, 8.16, 2.87], [-2.12, 8.16, 2.88], [-0.86, 5.96, 2.88], [-2.13, 5.29, 4.94], [-3.38, 7.48, 4.94], [-0.86, 7.48, 4.94], [0.4, 5.3, 4.93], [-0.88, 4.63, 6.98], [-2.13, 6.8, 7.01], [0.4, 6.8, 7.02], [1.66, 4.64, 6.98], [-2.09, 8.34, 9.02], [-0.87, 6.12, 9.07], [-3.43, 6.16, 9.14], [-4.65, 8.36, 9.0], [-0.86, 7.6, 11.0], [0.37, 5.45, 11.23], [-2.2, 5.48, 11.15], [-3.37, 7.82, 11.03], [5.48, 6.61, 0.84], [6.75, 4.46, 0.83], [4.21, 4.44, 0.77], [2.92, 6.64, 0.84], [1.67, 5.96, 2.9], [0.42, 8.15, 2.88], [2.93, 8.16, 2.89], [4.2, 5.96, 2.88], [2.94, 5.3, 4.94], [1.67, 7.48, 4.97], [4.2, 7.48, 4.95], [5.47, 5.3, 4.94], [4.2, 4.63, 6.98], [2.94, 6.81, 7.05], [5.46, 6.81, 7.02], [6.74, 4.63, 6.99], [2.91, 8.36, 9.11], [4.23, 6.1, 9.1], [1.66, 6.13, 9.13], [0.41, 8.35, 9.06], [4.2, 7.61, 11.02], [5.7, 5.44, 11.16], [2.96, 5.51, 11.21], [1.6, 7.63, 11.1], [2.61, 1.29, 11.69]], "top_of_the_easiest_route_A": [[-1.68, 2.92, 19.83], [3.37, 0.01, 19.83], [0.84, 1.46, 19.83], [1.68, 2.92, 20.98], [1.68, 0.0, 21.09], [-0.84, 1.46, 21.1], [-4.21, 7.3, 19.83], [0.84, 4.39, 19.83], [-1.69, 5.84, 19.83], [-0.84, 7.3, 20.98], [-0.84, 4.38, 21.09], [-3.37, 5.84, 21.1], [0.85, 7.3, 19.83], [5.9, 4.39, 19.83], [3.37, 5.84, 19.83], [4.21, 7.3, 20.98], [4.21, 4.38, 21.09], [1.68, 5.84, 21.1], [1.68, 2.92, 22.86], [2.97, 0.68, 22.65], [0.45, 0.78, 22.65], [-0.9, 2.92, 22.65], [-0.84, 7.3, 22.86], [0.45, 5.06, 22.65], [-2.08, 5.16, 22.65], [-3.43, 7.3, 22.65], [4.21, 7.3, 22.86], [5.5, 5.06, 22.65], [2.98, 5.16, 22.65], [1.63, 7.3, 22.65], [1.66, 2.79, 12.72], [1.66, -0.05, 12.8], [-0.77, 1.44, 12.74], [-1.67, 2.89, 14.0], [3.38, -0.01, 14.02], [0.83, 1.43, 14.08], [1.69, 2.91, 15.5], [1.69, -0.03, 15.52], [-0.85, 1.44, 15.51], [3.37, 2.91, 16.92], [3.37, -0.01, 16.93], [0.84, 1.45, 16.93], [1.69, 2.91, 18.34], [1.69, -0.01, 18.35], [-0.84, 1.45, 18.34], [-0.83, 7.28, 12.86], [-0.84, 4.36, 12.77], [-3.38, 5.82, 12.75], [-4.21, 7.26, 13.99], [0.85, 4.34, 14.0], [-1.68, 5.81, 14.01], [-0.84, 7.28, 15.51], [-0.83, 4.36, 15.5], [-3.37, 5.82, 15.49], [0.84, 7.28, 16.93], [0.84, 4.36, 16.92], [-1.68, 5.83, 16.92], [-0.84, 7.29, 18.34], [-0.84, 4.37, 18.34], [-3.37, 5.83, 18.34], [4.21, 7.28, 12.86], [4.19, 4.38, 12.75], [1.69, 5.83, 12.76], [0.84, 7.26, 14.06], [5.9, 4.36, 13.99], [3.37, 5.81, 14.02], [4.22, 7.28, 15.5], [4.22, 4.36, 15.49], [1.69, 5.81, 15.5], [5.9, 7.29, 16.92], [5.9, 4.36, 16.92], [3.37, 5.82, 16.92], [4.21, 7.29, 18.34], [4.21, 4.37, 18.34], [1.69, 5.83, 18.34], [2.95, 2.23, 0.84], [4.22, 0.07, 0.83], [1.68, 0.06, 0.78], [0.39, 2.25, 0.84], [-0.85, 1.57, 2.9], [-2.12, 3.77, 2.88], [0.4, 3.77, 2.87], [1.67, 1.57, 2.88], [0.41, 0.9, 4.95], [-0.86, 3.1, 4.93], [1.67, 3.1, 4.92], [2.93, 0.9, 4.95], [1.67, 0.23, 7.02], [0.39, 2.42, 6.96], [2.96, 2.43, 6.96], [4.18, 0.22, 7.03], [0.33, 3.94, 8.99], [1.68, 1.82, 8.97], [-0.8, 1.74, 9.12], [-2.15, 3.94, 9.07], [1.65, 3.55, 10.88], [-0.9, 3.18, 11.14], [0.42, 6.61, 0.85], [1.69, 4.46, 0.83], [-0.85, 4.44, 0.77], [-2.14, 6.63, 0.84], [-3.39, 5.95, 2.9], [-4.64, 8.15, 2.87], [-2.11, 8.15, 2.88], [-0.86, 5.95, 2.89], [-2.13, 5.28, 4.95], [-3.37, 7.48, 4.93], [-0.85, 7.47, 4.96], [0.4, 5.28, 4.94], [-0.88, 4.62, 6.98], [-2.13, 6.8, 7.02], [0.41, 6.79, 7.06], [1.67, 4.62, 7.0], [-2.11, 8.3, 9.07], [-0.88, 6.09, 9.08], [-3.43, 6.12, 9.11], [-4.6, 8.34, 9.0], [-0.88, 7.55, 11.01], [0.25, 5.39, 11.25], [-2.29, 5.42, 11.16], [-3.47, 7.57, 11.13], [5.48, 6.61, 0.84], [6.76, 4.45, 0.83], [4.21, 4.44, 0.77], [2.92, 6.63, 0.84], [1.68, 5.96, 2.91], [0.42, 8.14, 2.89], [2.94, 8.14, 2.89], [4.2, 5.95, 2.89], [2.94, 5.28, 4.95], [1.68, 7.46, 4.98], [4.2, 7.47, 4.96], [5.48, 5.28, 4.95], [4.22, 4.62, 6.98], [2.94, 6.79, 7.06], [5.47, 6.8, 7.03], [6.74, 4.61, 7.03], [2.88, 8.34, 9.14], [4.25, 6.1, 9.1], [1.67, 6.07, 9.17], [0.44, 8.35, 9.15], [4.16, 7.62, 11.02], [5.67, 5.34, 11.18], [3.09, 5.45, 11.24], [1.6, 7.41, 11.2], [1.57, 1.24, 11.45]]}, "notes_on_the_results": {"doubts": ["For Ti on a site, at the interface: in its lowest form the two sides have sheared by 0.4 Å, which one defect couldn't do to a wide interface, so its energy depends on the cell's coverage.", "For Ti in place of Cu, with one Cu vacancy, at the interface: its highest hop along [-101] moves 8 atoms at once, by 8.8 Å in all, in a cell only 8.8 Å wide, so its barrier may depend on that width.", "For Ti in place of Cu, with one Cu vacancy, at the interface: its highest hop along [1-21] moves 8 atoms at once, by 8.8 Å in all, in a cell only 8.8 Å wide, so its barrier may depend on that width.", "For Ti as an interstitial, or on a site beside an interstitial Cu atom, at the interface: in this narrow cell its displaced atoms can form a row that closes on its own image, which is no lone defect. Such forms were set aside, with the hops whose proposed paths pass them, though one such form lies 0.36 eV lower in r²SCAN, at the relaxations' settings. ", "For Ti as an interstitial, or on a site beside an interstitial Cu atom, at the interface: in its lowest form the two sides have sheared by 0.4 Å, which one defect couldn't do to a wide interface, so its energy depends on the cell's coverage.", "For Ti as an interstitial, or on a site beside an interstitial Cu atom, at the interface: its highest hop along [-101] moves 5 atoms at once, by 7.5 Å in all, in a cell only 8.8 Å wide, so its barrier may depend on that width.", "For Ti as an interstitial, or on a site beside an interstitial Cu atom, at the interface: its highest hop along [1-21] moves 5 atoms at once, by 7.5 Å in all, in a cell only 8.8 Å wide, so its barrier may depend on that width."]}, "run_times": ["search for forms and paths on the learned potential PET-MAD, 28 runs (107 to 148 atoms): 2 to 3,021 s each on 8 vCPUs (AMD EPYC, Intel Xeon).", "search for forms and paths on the learned potential PET-MAD, 4 runs (146 to 148 atoms): 323 to 5,484 s each on 16 vCPUs (AMD EPYC, Intel Xeon).", "force constants on the learned potential PET-MAD, from which DFT's optimiser starts, 24 runs (146 to 148 atoms): 43 to 250 s each on 8 vCPUs (AMD EPYC, Intel Xeon).", "r²SCAN relaxations of forms, paths and saddles in the DFT code, 30 runs (146 to 148 atoms): 31 to 529 s each on one H100.", "r²SCAN single point, with a search for lower electronic states, in the DFT code, 19 runs (107 to 148 atoms): 30 to 68 s each on one H100.", "PBEsol stresses of the perfect crystal, for its lattice, in the DFT code (1 atoms): 4 s on 16 vCPUs (AMD EPYC).", "PBEsol single point, with a search for lower electronic states, in the DFT code, 12 runs (107 to 148 atoms): 23 to 42 s each on one H100.", "RPBE stresses of the perfect crystal, for its lattice, in the DFT code (1 atoms): 5 s on 16 vCPUs (AMD EPYC).", "RPBE single point, with a search for lower electronic states, in the DFT code, 12 runs (107 to 148 atoms): 25 to 35 s each on one H100.", "r²SCAN single point, with a search for lower electronic states, in the DFT code (147 atoms): 881 s on 16 vCPUs (AMD EPYC).", "PBEsol single point, with a search for lower electronic states, in the DFT code (147 atoms): 477 s on 16 vCPUs (AMD EPYC).", "RPBE single point, with a search for lower electronic states, in the DFT code (147 atoms): 590 s on 16 vCPUs (AMD EPYC).", "r²SCAN relaxations of forms, paths and saddles in the DFT code, 10 runs (107 to 108 atoms): 333 to 1,155 s each on 16 vCPUs (AMD EPYC, AMD EPYC 9755, Intel Xeon 6975P-C, Intel Xeon Platinum 8259CL)."]}